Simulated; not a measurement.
{"formula": "CaPb2I6", "space_group": "R-3m", "property": "refractive index and optical absorption", "method": {"name": "r²SCAN+rVV10 by independent particles, moved to HSE06's gap, without excitons, local fields, phonons or spin–orbit coupling", "program": "dft", "known_error": "In our tests on 54 crystals with direct gaps over 1.2 eV, it missed the refractive index measured below the gap by 3% on average, while Abbe numbers were about a quarter too high, and absorption near the edge was often only half the measured."}, "notes": ["Local fields would lower the index and the absorption most for light polarised perpendicular to its layers. In our tests on four layered semiconductors, that index less the one within the layers was 0.2 to 0.6 too high, so a large birefringence may be half the real one, and a small one many times too small or of the wrong sign. If p, d or f levels of Pb and I form a band edge, spin–orbit coupling mixes them, which can brighten a weak or forbidden transition, though not one that parity forbids, and can shrink the spread between polarisations.", "The onsets share the error of HSE06's gap. In our tests on 56 compounds of Tl, Pb or Bi, HSE06 without spin–orbit coupling missed the measured gap by 0.5 eV on average, and was usually too wide.", "If this is a halide perovskite, its gap with the coupling is far too narrow: in our tests by 0.5 eV with germanium, and in static cubic cells by 1.1 to 2.1 with tin and 1.5 with lead.", "The remaining notes are on the crystal's structure and ground state.", "Without spin–orbit coupling, the gap in r²SCAN+rVV10 of a halide of Tl or Pb is typically about 10% too narrow.", "With spin–orbit coupling a gap in r²SCAN+rVV10 is usually too narrow, so it needn't be nearer the real one than the gap without."], "caution": "Some of these results are doubtful; see the notes after them.", "structure": {"cell": {"a": 4.529, "c": 63.448}, "sites": [["Ca", "3a", 0, 0, 0], ["Pb", "6c", 0, 0, 0.444], ["I", "6c", 0, 0, 0.0808], ["I", "6c", 0, 0, 0.1927], ["I", "6c", 0, 0, 0.3059]], "relaxed_in": "r²SCAN+rVV10", "starting_structure": "a calculated one, made by putting other elements into a structure from the Materials Project or the Crystallography Open Database and relaxing it with the learned potential PET-OMat"}, "values": {"refractive_index_at_long_wavelengths": 2.31, "electronic_permittivity": 5.31, "refractive_index_at_589_nm": 2.46, "refractive_index_at_589_nm_by_polarisation": {"across c": 2.47, "along c": 2.43}, "birefringence_at_long_wavelengths": 0.029, "birefringence_at_589_nm": 0.043, "abbe_number": 11, "onset_of_direct_absorption_at_1_per_μm_eV": 3.4, "onset_above_band_gap_eV": 0.3, "onset_of_direct_absorption_at_10_per_μm_eV": 3.88, "direct_absorption_at_589_nm_per_μm": 0, "efficiency_of_an_ideal_solar_cell_0.5_μm_thick_by_direct_absorption_percent": 2.2}, "ground_state": {"method": "r²SCAN+rVV10", "program": "dft", "energy_above_hull_meV_per_atom": 2, "magnetic_order": "none"}, "notes_on_the_results": {"notes": ["Every transition is moved up by 0.36 eV, which makes the least direct gap 3.09 eV, as in HSE06. That is also its band gap.", "The transition across r²SCAN+rVV10's least direct gap, at Γ, is weak: its Kane energy 2|p|²/m is 0.74 eV, as a mean over polarisations (0.00 across c and 2.2 along c). The first transition at that point whose mean Kane energy is 1 eV or more lies 0.67 eV higher.", "Direct absorption that is under 1 per μm, but can still matter in a thick piece, begins at the least direct gap of 3.09 eV.", "Some polarisation reaches 1 per μm at 3.16 eV, and at 3.49 eV all of them do, a spread of 0.34 eV. By axis, it is first reached at 3.49 eV across c and 3.16 eV along c.", "Up to 10 eV, the mean ε₂, smoothed by 0.1 eV, has peaks of 14 at 4.9 eV and 4.5 at 8.2 eV.", "Sunlight (AM1.5G) offers 1.4 mA/cm² above the band gap of 3.09 eV, of which a film 500 nm thick on a mirror, with no reflection at its front, absorbs 0.8. With only the radiative loss of a perfect absorber with that gap, a film's efficiency would be 2.2%.", "Spin–orbit coupling, which is left out, narrows the least direct gap by 0.91 eV, and may move the onsets by as much. The Abbe number would be lower, with the edge so near to blue light. A solar cell's efficiency could be far from this one."]}, "run_times": {"this_property": ["HSE06 single point with band energies (9 atoms, 25 k-points, bands at 2 k-points): 29 s on 16 vCPUs (Intel Xeon).", "r²SCAN+rVV10 single point with independent-particle optics (9 atoms, 49 k-points, 138 bands, k·p interpolation between the k-points): 86 s on 4 vCPUs (Intel Xeon).", "r²SCAN+rVV10 single point with independent-particle optics (9 atoms, 49 k-points, 1 k-point for the optics, 30 empty bands): 43 s on 4 vCPUs (Intel Xeon).", "Together these used 16 vCPU-minutes."]}}